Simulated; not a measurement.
{"step": "Si–H + H on an anion → bare Si + H₂, in a cell of charge +1", "site": "a dangling bond on Si, backed by three O", "place": "3.6 Å into the amorphous SiO₂ from interface 2, strained Si₀.₅Ge₀.₅(001) under SiO₂", "stack": "SiO₂ on strained Si₀.₅Ge₀.₅(001)", "series": ["the step X–H + H on an anion → bare X + H₂, in a cell of charge +1 (X is the site's own atom), at the dangling bonds in a stack of SiO₂ on strained Si₀.₅Ge₀.₅(001)", "X–H + H on an anion → bare X + H₂, in a cell of charge +1 (X is the site's own atom), at the dangling bond that H113 leaves in a stack of SiO₂ on Si(001) (model 3), and in stacks of the same bonding, by the channel's share of Ge"], "model": "The clean cell has 208 atoms and is 10.9 × 10.9 Å in the plane. It repeats 18 Å of Si₀.₅Ge₀.₅ and 12 Å of amorphous SiO₂, with no vacuum. In the plane the Si₀.₅Ge₀.₅ has r²SCAN's lattice constant of Si (a = 5.444 Å). The alloy is ordered, but its atoms that bond to the film's anions are all Si, and so are those that bear H. Its band edges are those of a 16-atom cell, which in r²SCAN lay within 0.06 eV (about 10% of the gap) of the mean of six random 64-atom ones. The film is one small, fully bonded network of about 2.2 g/cm³, which stands in for the glass. The channel's atoms with one, two and three bonds to O number 2, 5 and 2 at interface 1, and 2, 5 and 0 at interface 2. The cell has the bonds of a model of SiO₂ on Si(001). That is one of 48 networks that were annealed by switching bonds under a model of springs, with six H atoms on chosen sorts of site. The learned potential PET-MAD relaxed the lowest, and r²SCAN chose among eight for a low energy, a clean gap, a small field in the channel and a usual density. The cell was aged until 47 anneals and pushes with PET-MAD proposed nothing that r²SCAN put 0.01 eV lower. r²SCAN then relaxed its atoms and its period. A real interface has many local structures, and this is only one. The disorder of so small a cell leaves a built-in field of about 0.5 V/nm in the film, in HSE06, which shifts its levels with depth.", "method": "Plane-wave PAW DFT in our DFT code, with waves that fade out about a cutoff of 510 eV and end at 561, the one k-point (¼, ¼, ¼) and 0.01 eV of Gaussian smearing. A model of springs sketched routes for this step, with its possible partners and the sides from which they meet. A learned potential followed those, and proposed 4 routes. The meta-GGA r²SCAN took a single point at each one's top, and relaxed the ends of the lowest 1, with all atoms free in a fixed lattice. It ran a climbing-image nudged elastic band of five inner images on 1 of them. The screened hybrid HSE06 then relaxed that route's ends and band again. The values in the double range-separated hybrid HISS are single points on HSE06's structures. A charge's periodic images are removed by this study's own solution of Komsa and Pasquarello's model for layered dielectrics. A band edge is the bulk's in the same functional, lined up by the potential in its layer. Every functional's start, top and end were solved with a search for lower electronic states. This is one step at one site of one model, and another mechanism can be lower. The energies have no vibrations, tunnelling or temperature.", "known_errors": "Against 10 measured activation energies of H₂'s reaction with dangling bonds and of the H's loss, with zero-point terms, HSE06 was 0.35 eV off on average (16% of their size). That missed our marks, but beat predicting no change between like cases. The others' mean misses were: HISS 0.36 eV (17%), r²SCAN 0.39 eV (18%). At the Si and Ge of a channel, its barriers counted from H₂ in the gas were on average 0.33 eV too low (21%), and its energies to free an H atom 0.48 eV too high (18%). Some of the measured barriers count from H₂ dissolved in the oxide, which could move that first error by 0.1 eV (6%) either way. Those are all in Si, SiGe, SiC or SiO₂, and no other material's, passivant's or step's energy was checked. This stack's HSE06 barrier for electrons from Si₀.₅Ge₀.₅ into amorphous SiO₂, as a mean over its interfaces, is 0.70 eV (23%) under one laboratory's measurement. In 162 cases drawn at random, a wider search from another seed found a top over 0.1 eV lower in r²SCAN for 11, by up to 1.05 eV (65% of its barrier). In 124 cases, VASP's r²SCAN barrier on the same structures differed by 0.01 eV on average (0.9%). A site alone was relaxed once from the clean stack's structure, with no search for lower forms. ", "conventions": "The reaction energy is the end's less the start's. Each is this route's own local minimum, with the reactants or the products side by side, and their lowest form can lie well under it. Atoms keep their numbers in the clean stack, but for added ones and the site's own H, which follow those, and z runs across the layers. Each near atom is given in one periodic image, so a bond may cross the cell's edge. An IAO charge is an atom's charge in our DFT code's intrinsic atomic orbitals. This thin cell's gap is wider than the bulk's, so it can hold a carrier on atoms that it would leave in a thick layer.", "bonds_in_HSE06": {"broken": ["Si112–H209", "O143–H210"], "formed": ["H209–H210"]}, "barrier_eV": {"HSE06": 0.78, "HISS": 0.87, "r²SCAN": 0.69}, "reverse_barrier_eV": {"HSE06": 0.34, "HISS": 0.43, "r²SCAN": 0.32}, "reaction_energy_eV": {"HSE06": 0.45, "HISS": 0.44, "r²SCAN": 0.37}, "eV over the neutral dangling bond alone, H₂ in the gas and a hole at the valence edge of Si₀.₅Ge₀.₅": {"start": {"HSE06": -0.24, "HISS": -0.42, "r²SCAN": 0.12}, "top": {"HSE06": 0.54, "HISS": 0.45, "r²SCAN": 0.81}, "end": {"HSE06": 0.2, "HISS": 0.02, "r²SCAN": 0.49}}, "agreement_of_the_functionals": {"spread_of_the_barrier": "0.18 eV, or 23% of HSE06's barrier", "all_give_the_reaction_energy_one_sign": true}, "paths": {"HSE06": {"distance_along_it_angstrom": [0.0, 0.72, 1.39, 2.05, 2.73, 3.54, 4.31], "uncorrected_energy_eV": [0.0, 0.02, 0.02, 0.07, 0.78, 0.51, 0.45], "lengths_angstrom": {"Si112–H209": [1.47, 1.47, 1.48, 1.49, 1.69, 1.96, 2.01], "O143–H210": [0.97, 0.97, 0.97, 0.98, 1.44, 2.17, 2.74], "H209–H210": [3.31, 2.62, 2.09, 1.67, 0.91, 0.77, 0.77]}}, "r²SCAN": {"distance_along_it_angstrom": [0.0, 0.93, 1.39, 2.17, 2.8, 3.6, 4.31], "uncorrected_energy_eV": [0.0, 0.02, 0.02, 0.09, 0.69, 0.43, 0.37], "lengths_angstrom": {"Si112–H209": [1.47, 1.48, 1.48, 1.5, 1.69, 1.96, 2.03], "O143–H210": [0.97, 0.97, 0.97, 0.99, 1.45, 2.16, 2.67], "H209–H210": [3.36, 2.45, 2.12, 1.61, 0.91, 0.77, 0.76]}}}, "hydrogen's_vibrations_in_r²SCAN": {"moving_atoms_with_all_others_held": ["H209", "H210"], "harmonic_modes_per_cm": {"start": [326, 815, 856, 1139, 2260, 3551], "top": ["340i", 565, 1056, 1131, 1544, 2225], "end": [133, 341, 378, 550, 870, 4110]}, "zero_point_energy_to_add_eV": {"barrier": {"H": -0.15, "D": -0.106}, "reverse_barrier": {"H": 0.009, "D": 0.006}, "reaction_energy": {"H": -0.159, "D": -0.112}}}, "rates": {"about": "Estimates as (kT/h) exp(−barrier/kT), with any zero-point term above, and with no entropy or tunnelling. They are for atoms that already lie as at that end, so the supply of a reactant isn't in them. A barrier under 0.15 eV has none, nor has a path with no top between its ends, or an end that is held or that lies over a dip. The isotope ratio is from the harmonic partition functions of the modes above. An error of 0.1 eV is a factor of 18 at 125 °C, and of 6 at 400 °C.", "forward at 125 °C": {"log10_per_second": {"HSE06": 4.9, "HISS": 3.8, "r²SCAN": 6.1}, "spread_in_decades": 2.3, "rate_over_that_with_D_for_every_moving_H": 4.2}, "forward at 400 °C": {"log10_per_second": {"HSE06": 8.4, "HISS": 7.8, "r²SCAN": 9.1}, "spread_in_decades": 1.3, "rate_over_that_with_D_for_every_moving_H": 2.5}, "reverse at 125 °C": {"log10_per_second": {"HSE06": 8.5, "HISS": 7.4, "r²SCAN": 8.8}, "spread_in_decades": 1.4, "rate_over_that_with_D_for_every_moving_H": 1.7}, "reverse at 400 °C": {"log10_per_second": {"HSE06": 10.5, "HISS": 9.9, "r²SCAN": 10.7}, "spread_in_decades": 0.8, "rate_over_that_with_D_for_every_moving_H": 1.8}}, "electrons_in_HSE06": {"gap of Si₀.₅Ge₀.₅, eV": 0.74, "start": {"iao_charges": {"H209": -0.18, "H210": 0.46, "Si112": 1.59, "O143": -0.76}}, "top": {"iao_charges": {"H209": -0.1, "H210": 0.25, "Si112": 1.78, "O143": -0.85}}, "end": {"iao_charges": {"H209": 0.08, "H210": 0.08, "Si112": 1.86, "O143": -0.93}}}, "ends_in_HSE06": {"start": [{"atom": "H209", "bonds_angstrom": {"Si112": 1.467}}, {"atom": "H210", "bonds_angstrom": {"O143": 0.97}}, {"atom": "Si112", "bonds_angstrom": {"H209": 1.467, "O199": 1.605, "O195": 1.609, "O151": 1.66}, "bond_angles_degrees": [104.4, 107.0, 110.0, 110.4, 112.0, 112.8]}, {"atom": "O143", "bonds_angstrom": {"H210": 0.97, "Si140": 1.79, "Si130": 1.802}, "bond_angles_degrees": [111.6, 113.2, 131.2]}], "end": [{"atom": "H209", "bonds_angstrom": {"H210": 0.767}}, {"atom": "H210", "bonds_angstrom": {"H209": 0.767}}, {"atom": "Si112", "bonds_angstrom": {"O195": 1.555, "O199": 1.556, "O151": 1.571}, "bond_angles_degrees": [115.5, 119.7, 122.7]}, {"atom": "O143", "bonds_angstrom": {"Si130": 1.621, "Si140": 1.648}, "bond_angles_degrees": [136.0]}]}, "near_atoms_in_HSE06_angstrom": {"start": {"H210": [1.22, -1.05, -1.31], "H209": [-1.2, 0.81, -0.03], "O143": [1.41, -1.03, -0.36], "Si112": [-1.89, -0.36, 0.51], "O151": [-0.73, -1.37, 1.13], "Si130": [0.45, -2.26, 0.54], "Si140": [2.97, -0.23, 0.03], "O195": [-2.57, -1.21, -0.67], "O199": [-2.96, 0.1, 1.61], "O170": [2.75, 0.27, 1.52], "O164": [0.0, -3.26, -0.61], "O163": [3.21, 0.98, -0.98], "O202": [1.37, 2.52, 1.85], "Si120": [2.09, 1.29, 2.63], "O167": [1.43, -2.98, 1.57], "O159": [3.91, -1.5, -0.22], "O178": [-0.86, 3.68, 1.41], "Si121": [-3.35, -1.76, -1.97], "O206": [0.91, -0.63, -4.3], "Si129": [-3.9, 0.91, 2.67], "O162": [-3.25, 3.72, 0.27], "Si142": [-1.98, 4.61, 0.72], "O198": [1.51, -3.12, -3.86], "Si117": [0.55, -2.16, -4.74], "O160": [-2.6, -3.13, 3.38], "Si118": [4.6, -2.63, -1.2], "O153": [3.72, -2.86, -2.53]}, "top, those over 0.1 Å from the start": {"H210": [0.0, 0.0, 0.0], "H209": [-0.77, 0.48, 0.04], "O143": [1.17, -0.84, -0.03], "Si112": [-1.9, -0.63, 0.62], "O151": [-0.86, -1.68, 1.23], "Si140": [2.77, -0.23, 0.05], "O195": [-2.56, -1.12, -0.72], "O199": [-2.81, 0.21, 1.58], "O170": [2.88, 0.32, 1.55], "O164": [0.1, -3.27, -0.6], "O163": [3.08, 1.01, -0.94], "O159": [3.65, -1.53, -0.31], "O153": [3.8, -2.89, -2.61]}, "end, those over 0.1 Å from the start": {"H210": [-0.86, 0.63, -0.24], "H209": [-1.27, 1.09, 0.22], "O143": [1.36, -0.96, -0.16], "Si112": [-2.04, -0.71, 0.68], "O151": [-0.76, -1.47, 1.18], "Si130": [0.57, -2.21, 0.51], "Si140": [2.84, -0.26, 0.03], "O170": [2.89, 0.33, 1.54]}}, "run_times": ["r²SCAN relaxation in our DFT code (208 atoms): 57 s on 16 vCPUs (AMD EPYC).", "r²SCAN single point with a search for lower states in our DFT code, 5 runs (207 to 209 atoms): 97 to 148 s each on 16 vCPUs (AMD EPYC).", "sketches of the reaction's routes from a model of springs: 3 s on 2 vCPUs (AMD EPYC).", "searches for saddles and their ends with a learned potential, and not DFT (209 atoms): 63 s on one shared H100.", "r²SCAN single point in our DFT code, 4 runs (209 atoms): 33 to 45 s each on 16 vCPUs (AMD EPYC, Intel Xeon).", "r²SCAN relaxation of a reaction's end in our DFT code, 3 runs (207 to 209 atoms): 105 to 144 s each on 16 vCPUs (AMD EPYC, Intel Xeon).", "r²SCAN elastic band in our DFT code (209 atoms): 710 s on 16 vCPUs (AMD EPYC).", "HSE06 relaxation in our DFT code (208 atoms): 292 s on 16 vCPUs (AMD EPYC).", "HSE06 single point with a search for lower states in our DFT code, 2 runs (207 to 208 atoms): 31 to 32 s each on one H200.", "HSE06 relaxation of a reaction's end in our DFT code, 2 runs (209 atoms): 498 to 584 s each on 16 vCPUs (Intel Xeon, Intel Xeon Platinum 8488C).", "HSE06 elastic band in our DFT code (209 atoms): 1,741 s on 32 vCPUs (AMD EPYC).", "HSE06 single point with a search for lower states in our DFT code, 3 runs (209 atoms): 504 to 1,484 s each on 32 vCPUs (AMD EPYC, Intel Xeon).", "HSE06 relaxation of a reaction's end in our DFT code (207 atoms): 20 s on one H200.", "HISS single point with a search for lower states in our DFT code, 3 runs (209 atoms): 686 to 1,570 s each on 32 vCPUs (Intel Xeon).", "HISS single point with a search for lower states in our DFT code (208 atoms): 64 s on one H100.", "HISS single point with a search for lower states in our DFT code (207 atoms): 45 s on one H200.", "r²SCAN displacements of hydrogen in our DFT code, 3 runs (209 atoms): 272 to 970 s each on 16 vCPUs (AMD EPYC, Intel Xeon)."]}